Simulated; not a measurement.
{"formula": "Hf2CuGe4", "space_group": "Cmcm", "property": "plasma frequency and Fermi velocity", "method": {"name": "r²SCAN", "program": "The DFT code and BoltzTraP2 26.3.1", "known_error": "In our tests on 28 metals, its plasma frequencies missed the measured ones by 13% in the median and were mostly too high, most of all in the magnets Fe and FeSn, at 1.7 and 2.6 times the measured."}, "notes": ["BoltzTraP2 interpolated the bands from 2763 irreducible k-points. The sums over the Fermi surface are at 300 K, without spin–orbit coupling. The plasma frequency is Drude's, unscreened. All electrons are taken to have one mean free path λ, which isn't calculated. Correlations that make electrons heavier are left out."], "structure": {"cell": {"a": 3.775, "b": 33.228, "c": 3.754}, "sites": [["Hf", "4c", 0, 0.0479, 0.25], ["Hf", "4c", 0, 0.3222, 0.25], ["Cu", "4c", 0, 0.7499, 0.25], ["Ge", "4c", 0, 0.2024, 0.25], ["Ge", "4c", 0, 0.473, 0.25], ["Ge", "4c", 0, 0.6132, 0.25], ["Ge", "4c", 0, 0.8865, 0.25]], "relaxed_in": "r²SCAN", "starting_structure": "a measured one from the Crystallography Open Database"}, "values": {"plasma_frequency_eV": 3.67, "rms_fermi_velocity_1e5_m_per_s": 5.88, "resistivity_times_mean_free_path_1e-16_ohm_m2": 22.9, "lowest_plasma_frequency_eV": 2.37, "highest_plasma_frequency_eV": 4.29, "resistivity_times_mean_free_path_along_best_axis_1e-16_ohm_m2": 17.3, "resistivity_times_mean_free_path_along_worst_axis_1e-16_ohm_m2": 46.7}, "ground_state": {"method": "r²SCAN", "program": "dft", "energy_above_hull_meV_per_atom": 0, "magnetic_order": "none"}, "notes_on_the_results": {"notes": ["The plasma frequency is 4.29 eV along a, 4.05 along c and 2.37 along b, with a root mean square of 3.67.", "The resistivity times λ is 17.3 × 10⁻¹⁶ Ω m² along a, 19.4 along c and 46.7 along b, with a harmonic mean of 22.9."]}, "run_times": {"this_property": ["r²SCAN single point with band energies, 11 runs (14 atoms, 216 k-points): from 14 s (bands at 70 k-points) to 79 s (bands at 1,116 k-points) on 16 vCPUs (AMD EPYC), summing to 6.4 min.", "BoltzTraP2, band interpolation and Boltzmann transport, 5 runs (14 atoms, 7 bands): from 4 s (70 irreducible k-points) to 46 s (2,763 irreducible k-points) on 4 vCPUs (Intel Xeon), summing to 66 s.", "Together these used 1.8 vCPU-hours."]}}